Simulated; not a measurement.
{"formula": "Pd5In3", "space_group": "Pbam", "property": "electric field gradients and quadrupole couplings", "method": {"name": "r²SCAN", "program": "dft", "known_error": "In our tests on 74 crystals, 83 quadrupole couplings of various elements lay typically 10% from the measured ones, and within 25% four times in five, though small ones can be far off."}, "notes": ["The gradients are for atoms at rest. Vzz is the tensor's principal value of largest size. A coupling is the size of eQVzz/h, for the isotope's tabulated quadrupole moment Q (Stone, IAEA, INDC(NDS)-0833, 2021). A site's number counts its element's sites in the structure's order.", "Spin–orbit coupling is left out, which can move the gradients at and beside In. In our tests it moved some heavy elements' by next to nothing, and Bi's in Bi₂Se₃ by over half."], "caution": "Some of these results are doubtful; see the notes after them.", "structure": {"cell": {"a": 5.656, "b": 11.137, "c": 4.246}, "sites": [["Pd", "2a", 0, 0, 0], ["Pd", "4g", 0.0683, 0.256, 0], ["Pd", "4h", 0.1981, 0.6095, 0.5], ["In", "2c", 0, 0.5, 0], ["In", "4h", 0.1779, 0.8574, 0.5]], "relaxed_in": "r²SCAN", "starting_structure": "a calculated one from the Materials Project"}, "values": {"sites": {"Pd1": {"Vzz_1e21_V_per_m2": null}, "Pd2": {"Vzz_1e21_V_per_m2": null}, "Pd3": {"Vzz_1e21_V_per_m2": null}, "In1": {"Vzz_1e21_V_per_m2": 8.83, "asymmetry": 0.73, "Vzz_axis": "at 84° to its shortest bond (to Pd)", "isotope": "115In", "quadrupole_coupling_size_MHz": 165, "highest_NQR_line_MHz": 26.3}, "In2": {"Vzz_1e21_V_per_m2": 3.17, "asymmetry": 0.06, "Vzz_axis": "at 48° to its shortest bond (to Pd)", "isotope": "115In", "quadrupole_coupling_size_MHz": 59.1, "highest_NQR_line_MHz": 9.85}}}, "ground_state": {"method": "r²SCAN", "program": "dft", "energy_above_hull_meV_per_atom": 0, "magnetic_order": "none"}, "notes_on_the_results": {"notes": ["In 10²¹ V/m², Vzz comes out as −6.97 (asymmetry 0.57) at Pd1, −5.68 (asymmetry 0.32) at Pd2 and −4.38 (asymmetry 0.28) at Pd3. That isn't given as a value, since it's what is left of large parts that cancel, on which our codes have disagreed.", "By Löwdin's projections, In1's p orbital along the axis of Vzz holds 0.66 electrons, and the two across it 0.77 each on average; In2's p orbital along the axis of Vzz holds 0.66 electrons, and the two across it 0.69 each on average. These counts move charge from anions to cations, so they compare only between sites with like neighbours, and to about 0.03 electron. So small an imbalance says little about the gradient."]}, "run_times": {"this_property": ["r²SCAN single point with electric field gradients, 2 runs (16 atoms): 16 s (378 k-points) and 17 s (704 k-points) on 16 vCPUs (AMD EPYC).", "r²SCAN single point (16 atoms, 378 k-points): 32 s on 16 vCPUs (AMD EPYC).", "Together these used 17 vCPU-minutes."]}}